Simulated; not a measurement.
{"formula": "Rb3H6TeO6Cl3", "space_group": "R-3c", "property": "elastic stiffness", "method": {"name": "r²SCAN, from the stresses under strains of about 1% with the atoms relaxed, at 0 K", "program": "dft", "known_error": "In our tests of r²SCAN on semiconductors and insulators without moments, the bulk modulus was typically 6% from the measured one (167 crystals), and the shear modulus 4%, mostly too high (57)."}, "notes": ["The constants are the independent ones, in Voigt's notation, with x along a and y in the plane of a and b.", "The first three moduli are a polycrystal's, as Hill's means of Reuss's and Voigt's bounds, and they give the sound speeds and the Debye temperature. The hydrostatic bulk modulus is a single crystal's, in the limit of zero pressure. The minimum conductivity is Cahill's estimate of what vibrations alone would carry in the same solid fully disordered, at high temperature, and isn't the crystal's.", "An elastically stable crystal can still have unstable vibrations.", "The values leave out spin–orbit coupling.", "The remaining notes are on the crystal's structure and ground state.", "The gap in r²SCAN is typically 20 to 30% too narrow, by our tests."], "structure": {"cell": {"a": 14.614, "c": 10.533}, "sites": [["Rb", "18e", 0.4539, 0, 0.25], ["H", "36f", 0.0599, 0.1459, 0.3469], ["Te", "6b", 0, 0, 0], ["Cl", "18e", 0.2349, 0, 0.25], ["O", "36f", 0.022, 0.1197, 0.8995]], "relaxed_in": "r²SCAN", "starting_structure": "a calculated one from the Materials Project"}, "values": {"bulk_modulus_GPa": 18.7, "shear_modulus_GPa": 8.0, "young_modulus_GPa": 20.9, "poisson_ratio": 0.31, "elastically_stable": true, "elastic_constants_GPa": {"C11": 38.4, "C12": 16.4, "C13": 12.5, "C33": 20.0, "C44": 6.2, "C14": -0.8}, "density_g_per_cm3": 3.03, "hydrostatic_bulk_modulus_GPa": 17.4, "bulk_modulus_bounds_GPa": [17.4, 20.0], "shear_modulus_bounds_GPa": [7.5, 8.4], "universal_anisotropy_index": 0.7, "bulk_over_shear_modulus": 2.35, "young_moduli_along_x_y_z_GPa": [28.0, 28.0, 14.3], "linear_compressibilities_along_x_y_z_per_TPa": [9.57, 9.57, 38.0], "longitudinal_sound_speed_km_per_s": 3.11, "transverse_sound_speed_km_per_s": 1.62, "mean_sound_speed_km_per_s": 1.81, "debye_temperature_K": 210, "minimum_lattice_thermal_conductivity_W_per_m_K": 0.53}, "ground_state": {"method": "r²SCAN", "program": "dft", "energy_above_hull_meV_per_atom": 0, "magnetic_order": "none"}, "run_times": {"this_property": ["r²SCAN relaxation in a fixed cell for the elastic constants, 5 runs (38 atoms, 28 k-points): from 11 s (3 steps) to 31 s (6 steps) on 16 vCPUs (AMD EPYC), summing to 1.9 min."]}}